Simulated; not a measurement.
{"formula": "Li3NpS4", "space_group": "P2/c", "property": "orbital make-up of the electronic states", "method": {"name": "r²SCAN, with Löwdin's projections of the states", "program": "our DFT code", "known_error": "In our tests on 61 crystals, our DFT code and VASP agreed within 0.05 eV on a centre and 1 point on a share nine times in ten, but another choice of orbitals often changes a share by 10 to 60% of itself, and typically moves a centre by 0.1 eV, or by 0.3 for an early metal's d and 0.7 for a metal's p."}, "notes": ["Our DFT code projects the states on free atoms' orbitals, made orthogonal by Löwdin's method, and our own script averages over energy, so counts and shares are approximate.", "A shell's centre is the mean energy of the middle 80% of its filled states, over all its element's atoms, and its marks are the means around their 10% and 90% points. Its count includes its share of the bonds, so a formally empty shell has one too.", "Energies are from the valence-band top, and states are counted down to −12 eV, or −17 for Np 6d and S 3p. A shell may have gaps between its marks, so its centre is a mean and needn't be a level. Weight in a distant band can pull a mark far out, and the centre too.", "In reality the 5f states of Np are much changed by spin–orbit coupling and by correlation, which are left out, so their figures are only a rough guide.", "The shares of the highest filled and the lowest empty state are means over any states that are degenerate with them. Those within 0.3 eV can differ, since a flatter band nearby can outweigh that state.", "The rest of the states lies in shells that aren't named, such as most elements' outer s, or in no orbital, as between the atoms. Most metals' empty p shells aren't projected on, so their neighbours' counts and shares take in part of that weight.", "The d shell of Np is wide enough to take in part of the neighbours' states, so its weight in the filled states can be too high.", "The remaining notes are on the crystal's structure and ground state.", "A partly filled 5f shell has several states in r²SCAN, and a calculation can end in one that is up to 0.1 eV per atom above the lowest, with another gap and another ranking of the magnetic orders.", "The ground state's moments on neptunium are the spins alone, without the orbital moments that spin–orbit coupling brings. The real moments on neptunium, and their order, may be quite different, or they may vanish.", "r²SCAN puts the filled 5f levels of neptunium too high and the empty ones too low, so the real gap may be much wider than r²SCAN's.", "With spin–orbit coupling a gap in r²SCAN is usually too narrow, so it needn't be nearer the real one than the gap without.", "r²SCAN can choose the wrong magnetic order, or give one to a crystal that really has none."], "structure": {"cell": {"a": 6.459, "b": 7.55, "c": 6.606, "beta": 110.25}, "sites": [["Li", "2e", 0, 0.1047, 0.25], ["Li", "2e", 0, 0.641, 0.25], ["Li", "2f", 0.5, 0.8827, 0.25], ["Np", "2f", 0.5, 0.3581, 0.25], ["S", "4g", 0.2469, 0.1273, 0.0119], ["S", "4g", 0.2624, 0.3862, 0.5005]], "relaxed_in": "r²SCAN", "starting_structure": "a calculated one from the Alexandria database"}, "values": {"filled_shells": {"Np 6d": {"electrons_per_atom": 2.7, "centre_eV": null, "lower_mark_eV": null, "upper_mark_eV": -1.7}, "Np 5f": {"electrons_per_atom": 3.9, "centre_eV": -1.25, "lower_mark_eV": -2.4, "upper_mark_eV": -0.3}, "S 3p": {"electrons_per_atom": 4.7, "centre_eV": -2.16, "lower_mark_eV": -3.6, "upper_mark_eV": -0.9}}, "shares_within_0.3_eV_of_the_valence_band_top_percent": {"Np 5f": 70, "S 3p": 22, "Np 6d": 4, "the rest": 5}, "shares_within_0.3_eV_of_the_conduction_band_bottom_percent": {"Np 5f": 70, "S 3p": 26, "Np 6d": 1, "the rest": 3}, "shares_of_the_highest_filled_state_percent": {"Np 5f": 65, "S 3p": 27, "Np 6d": 4, "the rest": 5}, "shares_of_the_lowest_empty_state_percent": {"Np 5f": 86, "S 3p": 12, "the rest": 1}}, "ground_state": {"method": "r²SCAN", "program": "our DFT code", "energy_above_hull_meV_per_atom": 42, "magnetic_order": "antiferromagnetic"}, "notes_on_the_results": {"notes": ["Part of Np 6d lies far down, among the s bands, which pull its lower mark down to −12.1 eV, and can pull its centre too, which comes out at −4.55 eV, so neither is given as a value."]}, "run_times": {"this_property": ["Our DFT code, r²SCAN single point with density of states (32 atoms, 60 k-points, 360-point k-mesh for the density of states, spin-polarised): 3.0 min on 16 vCPUs (Intel Xeon)."]}}